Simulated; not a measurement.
{"formula": "La3Pd2In3", "space_group": "P-62m", "property": "optical response and colour of a metal", "method": {"name": "r²SCAN", "program": "dft", "known_error": "In our tests on 21 metals, its reflectance near 633 nm missed the measured one by 4 percentage points in the median, but by 19 to 28 in copper, TiN and AuAl₂, and in an earlier test by 38 in VN."}, "notes": ["The spectrum is that of independent particles, without local fields or spin–orbit coupling. The free electrons' damping isn't calculated, but taken as 0.1 eV. The transitions between bands are smeared by 0.1 eV, and their lifetimes, which would smooth peaks and dips, are left out.", "A reflectance is a flat surface's at normal incidence, and the colour is that of its mirror reflection in daylight. They and ε are means over polarisations. The film is free-standing and has that mean ε, and the sunlight is AM1.5G. The sphere is far smaller than the wavelength, and a value for a range is a mean over photon energy.", "r²SCAN misplaces the f levels of La, so the transitions from or to them are unreliable.", "The lowest plasmon is taken as the first energy at which ε₁ rises through zero with an ε₂ under 2, or under 5 if that zero is sharp. The strongest peak of energy loss can lie far higher. Over 8 eV ε₁ often grazes zero, so the plasmon can be many eV wide, and another zero could have counted. Its energy hasn't been tested against measurement."], "structure": {"cell": {"a": 7.863, "c": 3.969}, "sites": [["La", "3f", 0.4145, 0, 0], ["Pd", "2d", "1/3", "2/3", 0.5], ["In", "3g", 0.7696, 0, 0.5]], "relaxed_in": "r²SCAN", "starting_structure": "a calculated one from the Alexandria database"}, "values": {"unscreened_plasma_energy_of_free_electrons_eV": 3.25, "least_unscreened_plasma_energy_over_polarisations_eV": 2.67, "polarisation_of_plasmon_and_onset": "along c", "lowest_plasmon_eV": 11.82, "interband_onset_eV": null, "reflectance_percent": {"450 nm": 44, "550 nm": 53, "633 nm": 55, "650 nm": 56}, "permittivity_at_633_nm": {"ε1": -4.1, "ε2": 15}, "interband_ε2": {"0.5 eV": 59, "0.75 eV": 40, "1 eV": 40, "1.25 eV": 35, "1.5 eV": 26, "2 eV": 14, "3 eV": 11, "5 eV": 7.0}, "plasmonic_quality_−ε1/ε2_at_633_nm": 0.28, "colour_CIELAB": {"L*": 77, "a*": -2, "b*": 8, "C*": 8}, "sunlight_absorbed_by_an_opaque_piece_percent": 41, "daylight_through_a_10_nm_film_percent": 31, "width_of_hyperbolic_range_eV": 0.0, "absorption_of_a_small_sphere_in_water_um2_per_um3": {"400 to 700 nm": 21, "700 to 1350 nm": 5.3}, "mean_interband_ε2_from_800_to_2500_nm": 38}, "ground_state": {"method": "r²SCAN", "program": "dft", "energy_above_hull_meV_per_atom": 50, "magnetic_order": "none"}, "notes_on_the_results": {"notes": ["The free electrons' plasma energy is 3.25 eV (2.7 across c and 4.2 along c). The plasmon is given for light polarised along c, where the crystal conducts best. That polarisation's ε₁ first rises through zero at 2.52 eV, but with an ε₂ of 10 that is too damped to count as a plasmon. The lowest zero that is sharp, or has little loss, is the plasmon at 11.82 eV.", "For light polarised along c, the ε₂ of the transitions between bands is already over 1 at 0.3 eV, the lowest energy that is looked at, so no onset is given. A clear window, in which it stays under 1 just above the plasmon, is looked for only where the plasmon lies under 5 eV.", "At 633 nm, depending on the polarisation, it reflects 57% across c and 50% along c, a contrast of 7 points.", "The absorption of a small sphere of it in water has no strong, clear peak between 0.5 and 5 eV, but rises to 78 μm² per μm³ by 5 eV. The sphere's plasmon needs ε₁ near −3.5 and a small ε₂.", "From 2.52 eV to 3.41 eV, ε₁ is negative for one polarisation and positive for another, and that is the widest of several such stretches. But to count as hyperbolic it has to be larger in size than ε₂ in both, and no such range is 0.05 eV wide. Within that stretch it comes nearest at 3.20 eV, where ε is −1.5 + 10i across c and 3.5 + 11i along c."]}, "run_times": {"this_property": ["r²SCAN single point with independent-particle optics (8 atoms, 396 k-points, 161 bands, k·p interpolation between the k-points): 2.1 min on 4 vCPUs (AMD EPYC)."]}}